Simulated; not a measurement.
{"formula": "CaBi3Se6", "space_group": "P2_1/m", "property": "electric field gradients and quadrupole couplings", "method": {"name": "r²SCAN+rVV10", "program": "dft", "known_error": "In our tests on 74 crystals, 83 quadrupole couplings of various elements lay typically 10% from the measured ones, and within 25% four times in five, though small ones can be far off."}, "notes": ["The gradients are for atoms at rest. Vzz is the tensor's principal value of largest size. A coupling is the size of eQVzz/h, for the isotope's tabulated quadrupole moment Q (Stone, IAEA, INDC(NDS)-0833, 2021, and for Bi arXiv:2503.19488). A site's number counts its element's sites in the structure's order. The gradients are calculated with harder PAW data than usual, which can change the gradients at elements other than Bi by about a tenth.", "Spin–orbit coupling is left out, which can move the gradients at and beside Bi. In our tests it moved some heavy elements' by next to nothing, and Bi's in Bi₂Se₃ by over half."], "caution": "Some of these results are doubtful; see the notes after them.", "structure": {"cell": {"a": 12.225, "b": 4.066, "c": 12.205, "beta": 110.74}, "sites": [["Ca", "2e", 0.2053, 0.25, 0.0428], ["Bi", "2e", 0.3387, 0.25, 0.4432], ["Bi", "2e", 0.6025, 0.25, 0.1543], ["Bi", "2e", 0.9644, 0.25, 0.7169], ["Se", "2e", 0.1136, 0.25, 0.4637], ["Se", "2e", 0.2306, 0.25, 0.7911], ["Se", "2e", 0.5644, 0.25, 0.388], ["Se", "2e", 0.5989, 0.25, 0.9255], ["Se", "2e", 0.7535, 0.25, 0.752], ["Se", "2e", 0.9726, 0.25, 0.0967]], "relaxed_in": "r²SCAN+rVV10", "starting_structure": "a calculated one from the Alexandria database"}, "values": {"sites": {"Ca": {"Vzz_1e21_V_per_m2": 0.54, "asymmetry": 0.8, "isotope": "43Ca", "quadrupole_coupling_size_MHz": 0.533, "highest_NQR_line_MHz": 0.107}, "Bi1": {"Vzz_1e21_V_per_m2": 5.51, "asymmetry": 0.61, "Vzz_axis": "at 49° to its shortest bond (to Se)", "isotope": "209Bi", "quadrupole_coupling_size_MHz": 56.2, "highest_NQR_line_MHz": 9.07}, "Bi2": {"Vzz_1e21_V_per_m2": 7.27, "asymmetry": 0.76, "Vzz_axis": "at 78° to its shortest bond (to Se)", "isotope": "209Bi", "quadrupole_coupling_size_MHz": 74.2, "highest_NQR_line_MHz": 11.8}, "Bi3": {"Vzz_1e21_V_per_m2": 7.28, "asymmetry": 0.89, "Vzz_axis": "at 79° to its shortest bond (to Se)", "isotope": "209Bi", "quadrupole_coupling_size_MHz": 74.3, "highest_NQR_line_MHz": 11.6}, "Se1": {"Vzz_1e21_V_per_m2": 4.08, "asymmetry": 0.7}, "Se2": {"Vzz_1e21_V_per_m2": -25.1, "asymmetry": 0.37}, "Se3": {"Vzz_1e21_V_per_m2": -9.6, "asymmetry": 0.93}, "Se4": {"Vzz_1e21_V_per_m2": 13.8, "asymmetry": 0.58}, "Se5": {"Vzz_1e21_V_per_m2": 17.1, "asymmetry": 0.38}, "Se6": {"Vzz_1e21_V_per_m2": -17.6, "asymmetry": 0.98}}}, "ground_state": {"method": "r²SCAN+rVV10", "program": "dft", "energy_above_hull_meV_per_atom": 87, "magnetic_order": "none"}, "notes_on_the_results": {"notes": ["By Löwdin's projections, Bi1's p orbital along the axis of Vzz holds 0.75 electrons, and the two across it 0.77 each on average; Bi2's p orbital along the axis of Vzz holds 0.76 electrons, and the two across it 0.78 each on average; Bi3's p orbital along the axis of Vzz holds 0.77 electrons, and the two across it 0.79 each on average. These counts move charge from anions to cations, so they compare only between sites with like neighbours, and to about 0.03 electron. In our tests an imbalance of under 0.2 electron followed the gradient poorly.", "At Ca, Se1, Se2, Se3, Se4, Se5 and Se6, a coarser mesh of k-points may change the gradient by up to a quarter, or by 0.04 × 10²¹ V/m² where it is small.", "Where the asymmetry is near 1, Vzz's sign and axis say little."]}, "run_times": {"this_property": ["r²SCAN+rVV10 single point with electric field gradients, 2 runs (20 atoms, 800 eV cutoff): 2.2 min (144 k-points) and 4.1 min (390 k-points) on 16 vCPUs (Intel Xeon).", "r²SCAN+rVV10 single point (20 atoms, 144 k-points): 71 s on 16 vCPUs (Intel Xeon).", "Together these used 2.0 vCPU-hours."]}}